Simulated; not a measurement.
{"formula": "LaIrCd", "space_group": "Cmcm", "property": "Bader charges", "method": {"name": "r²SCAN, with Bader's analysis of the density", "program": "our DFT code", "known_error": "In our tests on over 100 crystals, our DFT code's and VASP's mean charges of an element differed by 0.01 e in the median, and by about 0.3 e at most, in perchlorates, where our DFT code's match a calculation with all the electrons."}, "notes": ["A Bader charge is not an oxidation state: in a salt it's usually smaller, and in an alloy it also counts how the atoms share the space.", "Our own script averages the atoms' charges, and gives any maximum of the density on a bond between two like atoms of a non-metal or metalloid to those atoms.", "Electrons between the atoms, as in an electride, count as an atom's unless the density has a maximum there.", "The values leave out spin–orbit coupling."], "caution": "The crystal's structure or ground state is in some doubt; see the notes after the results.", "values": {"mean_charges_e": {"La": 1.47, "Ir": -1.24, "Cd": -0.23}, "mean_basin_volumes_Å3": {"La": 21.3, "Ir": 24.4, "Cd": 26.6}}, "structure": {"cell": {"a": 4.035, "b": 17.666, "c": 4.056}, "sites": [["La", "4c", 0, 0.095, 0.25], ["Ir", "4c", 0, 0.4491, 0.25], ["Cd", "4c", 0, 0.2907, 0.25]], "relaxed_in": "r²SCAN", "starting_structure": "a calculated one from the Alexandria database"}, "ground_state": {"method": "r²SCAN", "program": "our DFT code", "energy_above_hull_meV_per_atom": 21, "magnetic_order": "none"}, "notes_on_the_results": {"notes": ["The remaining notes are on the crystal's structure and ground state.", "The crystal lies 21 meV per atom above another structure of this formula, one built by analogy with a form of CeIrGa, in space group Pnma."]}, "run_times": {"this_property": ["Our DFT code, r²SCAN single point with Bader charges (6 atoms, 576 k-points): 42 s on 4 vCPUs (Intel Xeon)."]}}